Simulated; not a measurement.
{"step": "N–H → bare N + H on a nearby anion", "site": "a dangling bond on N, backed by two Si and one Al", "place": "1.2 Å into the amorphous Si₃N₄ from interface 1, the metal face, (0001), of Al₀.₂₅Ga₀.₇₅N under Si₃N₄", "stack": "Si₃N₄ on the polar faces of Al₀.₂₅Ga₀.₇₅N", "series": ["the step X–H → bare X + H on a nearby anion (X is the site's own atom), at the dangling bonds in a stack of Si₃N₄ on the polar faces of Al₀.₂₅Ga₀.₇₅N"], "model": "The clean cell has 292 atoms and is 11.5 × 11.5 Å in the plane. It repeats 12 Å of Al₀.₂₅Ga₀.₇₅N and 11 Å of amorphous Si₃N₄, with no vacuum. In the plane the Al₀.₂₅Ga₀.₇₅N has r²SCAN's lattice constant of GaN (a = 3.184 Å). About a quarter of each plane's cations are Al, at random, but its band edges are an ordered alloy's. The film is one small network of about 3.0 g/cm³, which stands in for the glass. 10% of its atoms are H, which its band edges and permittivity leave out. Interface 1 has ten Ga–N and three Al–N bonds to the film. Interface 2 has seven N–Si bonds to the film, with three threefold N atoms left unbonded to it. Both faces' bonding was chosen by counting electrons, to fill every bond and to offset the crystal's polarisation. In r²SCAN the highest filled level, which lies mostly on N in the film, is 0.5 eV over the channel's valence edge. The cell has one twofold N atom, five fourfold N atoms and one fivefold Si atom. The cell has the bonds of a model of Si₃N₄ on the polar faces of GaN. That is one of 48 networks that were annealed by switching bonds under a model of springs, with 21 H atoms on chosen sorts of site. The learned potential PET-MAD relaxed the lowest, and r²SCAN chose among eight for a low energy, a clean gap, a small field in the channel and a usual density. The cell was aged until 47 anneals and pushes with PET-MAD proposed nothing that r²SCAN put 0.01 eV lower. r²SCAN then relaxed its atoms and its period. A real interface has many local structures, and this is only one.", "method": "Plane-wave PAW DFT in our DFT code, with waves that fade out about a cutoff of 510 eV and end at 561, the one k-point (¼, ¼, ¼) and 0.01 eV of Gaussian smearing. A model of springs sketched routes for this step, with its possible partners and the sides from which they meet. A learned potential followed those, and proposed 4 routes. The meta-GGA r²SCAN took a single point at each one's top, and relaxed the ends of the lowest 1, with all atoms free in a fixed lattice. It ran a climbing-image nudged elastic band of five inner images on 1 of them. The screened hybrid HSE06 then relaxed that route's ends and band again. The values in the double range-separated hybrid HISS are single points on HSE06's structures. The values in the GGA RPBE are single points on r²SCAN's structures. The periodic images of each stage's fitted dipole are removed by this study's own model of layered dielectrics. Every functional's start, top and end were solved with a search for lower electronic states. This is one step at one site of one model, and another mechanism can be lower. The energies have no vibrations, tunnelling or temperature.", "known_errors": "Against 10 measured activation energies of H₂'s reaction with dangling bonds and of the H's loss, with zero-point terms, HSE06 was 0.35 eV off on average (16% of their size). That missed our marks, but beat predicting no change between like cases. The others' mean misses were: HISS 0.36 eV (17%), r²SCAN 0.39 eV (18%). At the Si and Ge of a channel, its barriers counted from H₂ in the gas were on average 0.33 eV too low (21%), and its energies to free an H atom 0.48 eV too high (18%). Some of the measured barriers count from H₂ dissolved in the oxide, which could move that first error by 0.1 eV (6%) either way. Those are all in Si, SiGe, SiC or SiO₂, and no other material's, passivant's or step's energy was checked. In 162 cases drawn at random, a wider search from another seed found a top over 0.1 eV lower in r²SCAN for 11, by up to 1.05 eV (65% of its barrier). In 124 cases, VASP's r²SCAN barrier on the same structures differed by 0.01 eV on average (0.9%).", "conventions": "The reaction energy is the end's less the start's. Each is this route's own local minimum, with the reactants or the products side by side, and their lowest form can lie well under it. Atoms keep their numbers in the clean stack, but for added ones and the site's own H, which follow those, and z runs across the layers. Each near atom is given in one periodic image, so a bond may cross the cell's edge. An IAO charge is an atom's charge in our DFT code's intrinsic atomic orbitals.", "bonds_in_HSE06": {"broken": ["N153–H293"], "formed": ["N272–H293"]}, "barrier_eV": {"HSE06": 0.78, "HISS": 1.03, "r²SCAN": 0.7, "RPBE": 0.52}, "reverse_barrier_eV": {"HSE06": 0.83, "HISS": 1.02, "r²SCAN": 0.76, "RPBE": 0.61}, "reaction_energy_eV": {"HSE06": -0.05, "HISS": 0.01, "r²SCAN": -0.05, "RPBE": -0.1}, "agreement_of_the_functionals": {"spread_of_the_barrier": "0.51 eV, or 65% of HSE06's barrier", "all_give_the_reaction_energy_one_sign": false}, "paths": {"HSE06": {"distance_along_it_angstrom": [0.0, 0.39, 0.73, 1.09, 1.42, 1.79, 2.13], "uncorrected_energy_eV": [0.0, 0.07, 0.33, 0.79, 0.29, -0.01, -0.05], "lengths_angstrom": {"N153–H293": [1.03, 1.04, 1.08, 1.37, 1.77, 2.11, 2.27], "N272–H293": [2.4, 2.17, 1.85, 1.41, 1.1, 1.03, 1.03]}}, "r²SCAN": {"distance_along_it_angstrom": [0.0, 0.32, 0.72, 1.07, 1.41, 1.74, 2.02], "uncorrected_energy_eV": [0.0, 0.04, 0.3, 0.71, 0.24, -0.01, -0.05], "lengths_angstrom": {"N153–H293": [1.03, 1.04, 1.08, 1.37, 1.78, 2.09, 2.23], "N272–H293": [2.37, 2.21, 1.84, 1.42, 1.09, 1.04, 1.03]}}}, "hydrogen's_vibrations_in_r²SCAN": {"moving_atoms_with_all_others_held": ["H293"], "harmonic_modes_per_cm": {"start": [963, 1094, 3146], "top": ["1476i", 1376, 1412], "end": [1055, 1109, 3144]}, "zero_point_energy_to_add_eV": {"barrier": {"H": -0.15, "D": -0.106}, "reverse_barrier": {"H": -0.156, "D": -0.111}, "reaction_energy": {"H": 0.007, "D": 0.005}}}, "rates": {"about": "Estimates as (kT/h) exp(−barrier/kT), with any zero-point term above, and with no entropy or tunnelling. They are for atoms that already lie as at that end, so the supply of a reactant isn't in them. A barrier under 0.15 eV has none, nor has a path with no top between its ends, or an end that is held or that lies over a dip. The isotope ratio is from the harmonic partition functions of the modes above. An error of 0.1 eV is a factor of 18 at 125 °C, and of 6 at 400 °C.", "forward at 125 °C": {"log10_per_second": {"HSE06": 4.9, "HISS": 1.8, "r²SCAN": 6.0, "RPBE": 8.2}, "spread_in_decades": 6.4, "rate_over_that_with_D_for_every_moving_H": 3.8}, "forward at 400 °C": {"log10_per_second": {"HSE06": 8.4, "HISS": 6.6, "r²SCAN": 9.0, "RPBE": 10.4}, "spread_in_decades": 3.8, "rate_over_that_with_D_for_every_moving_H": 2.3}, "reverse at 125 °C": {"log10_per_second": {"HSE06": 4.4, "HISS": 2.0, "r²SCAN": 5.3, "RPBE": 7.2}, "spread_in_decades": 5.2, "rate_over_that_with_D_for_every_moving_H": 4.0}, "reverse at 400 °C": {"log10_per_second": {"HSE06": 8.1, "HISS": 6.7, "r²SCAN": 8.6, "RPBE": 9.7}, "spread_in_decades": 3.0, "rate_over_that_with_D_for_every_moving_H": 2.4}}, "electrons_in_HSE06": {"gap of Al₀.₂₅Ga₀.₇₅N, eV": 3.72, "start": {"iao_charges": {"H293": 0.32, "N153": -0.93, "N272": -1.07}}, "top": {"iao_charges": {"H293": 0.29, "N153": -1.0, "N272": -0.96}}, "end": {"iao_charges": {"H293": 0.32, "N153": -1.1, "N272": -0.9}}}, "ends_in_HSE06": {"start": [{"atom": "H293", "bonds_angstrom": {"N153": 1.032}}, {"atom": "N153", "bonds_angstrom": {"H293": 1.032, "Si200": 1.855, "Si218": 1.87, "Al144": 2.041}, "bond_angles_degrees": [96.9, 100.9, 105.6, 112.6, 117.6, 118.6]}, {"atom": "N272", "bonds_angstrom": {"Si215": 1.706, "Si201": 1.75, "Ga139": 1.875}, "bond_angles_degrees": [88.8, 118.2, 124.9]}], "end": [{"atom": "H293", "bonds_angstrom": {"N272": 1.025}}, {"atom": "N153", "bonds_angstrom": {"Si218": 1.763, "Si200": 1.765, "Al144": 1.913}, "bond_angles_degrees": [114.2, 119.8, 119.9]}, {"atom": "N272", "bonds_angstrom": {"H293": 1.025, "Si215": 1.761, "Si201": 1.835, "Ga139": 1.978}, "bond_angles_degrees": [89.4, 105.0, 110.8, 113.1, 116.8, 121.6]}]}, "near_atoms_in_HSE06_angstrom": {"start": {"H293": [-0.46, -0.44, 0.33], "N153": [-0.67, -1.37, -0.06], "N272": [0.94, 1.44, -0.18], "Al144": [-0.79, -0.8, -2.01], "Si200": [0.77, -2.45, 0.43], "Si215": [2.24, 1.14, 0.88], "Si201": [0.45, 2.77, 0.84], "N132": [-0.45, 0.99, -2.61], "Si218": [-2.34, -1.71, 0.7], "Ga139": [1.31, 1.58, -2.02], "H160": [-1.45, 2.53, -0.32], "N238": [2.26, -1.78, -0.16], "N241": [-0.5, 1.89, 2.16], "N289": [1.87, 0.12, 2.18], "N240": [-3.15, -0.23, 0.2], "N284": [0.97, -2.4, 2.14], "N131": [0.49, -1.97, -2.69], "N269": [-1.91, -2.01, 2.4], "N278": [2.1, 2.8, 1.54], "N290": [0.29, -3.96, -0.15], "N155": [3.86, 1.42, 0.2]}, "top, those over 0.1 Å from the start": {"H293": [0.0, 0.0, 0.0], "N153": [-0.59, -1.24, -0.08], "N272": [0.81, 1.15, -0.15], "Si201": [0.28, 2.66, 0.76], "Si218": [-2.24, -1.61, 0.66], "H160": [-1.19, 2.59, -0.28], "N278": [2.01, 2.75, 1.35]}, "end, those over 0.1 Å from the start": {"H293": [0.22, 0.62, -0.11], "N153": [-0.69, -1.46, -0.13], "Si218": [-2.26, -1.68, 0.65], "H160": [-1.31, 2.56, -0.3]}}, "run_times": ["r²SCAN relaxation in our DFT code (292 atoms): 58 s on 16 vCPUs (AMD EPYC).", "r²SCAN single point with a search for lower states in our DFT code, 4 runs (292 atoms): 137 to 466 s each on 16 vCPUs (AMD EPYC, Intel Xeon).", "sketches of the reaction's routes from a model of springs: 5 s on 2 vCPUs (AMD EPYC).", "searches for saddles and their ends with a learned potential, and not DFT (292 atoms): 13 s on one shared H100.", "r²SCAN single point in our DFT code, 4 runs (292 atoms): 60 to 86 s each on 16 vCPUs (AMD EPYC, Intel Xeon).", "r²SCAN relaxation of a reaction's end in our DFT code, 2 runs (292 atoms): 95 to 122 s each on 16 vCPUs (AMD EPYC, Intel Xeon).", "r²SCAN elastic band in our DFT code (292 atoms): 964 s on 16 vCPUs (Intel Xeon).", "HSE06 relaxation in our DFT code (292 atoms): 342 s on 16 vCPUs (AMD EPYC).", "HSE06 single point with a search for lower states in our DFT code (292 atoms): 37 s on one H200.", "HSE06 relaxation of a reaction's end in our DFT code, 2 runs (292 atoms): 600 to 662 s each on 16 vCPUs (Intel Xeon).", "HSE06 elastic band in our DFT code (292 atoms): 4,138 s on 32 vCPUs (Intel Xeon).", "HSE06 single point with a search for lower states in our DFT code, 3 runs (292 atoms): 776 to 929 s each on 32 vCPUs (AMD EPYC, Intel Xeon).", "HISS single point with a search for lower states in our DFT code, 3 runs (292 atoms): 530 to 905 s each on 32 vCPUs (AMD EPYC, Intel Xeon).", "HISS single point with a search for lower states in our DFT code (292 atoms): 59 s on one H200.", "RPBE single point with a search for lower states in our DFT code, 4 runs (292 atoms): 109 to 241 s each on 16 vCPUs (AMD EPYC, Intel Xeon).", "r²SCAN displacements of hydrogen in our DFT code, 3 runs (292 atoms): 178 to 238 s each on 16 vCPUs (AMD EPYC, Intel Xeon)."]}